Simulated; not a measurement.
{"formula": "VCo2Ni", "space_group": "R-3m", "property": "phonon-limited electrical resistivity", "method": {"name": "An attempt at harmonic phonons and their coupling to each spin's electrons by linear response in PBEsol, without spin–orbit coupling, and then at the Boltzmann equation with the spins held as they came out, whose result our own script scales to the converged plasma energies", "program": "dft"}, "notes": ["Magnons and disorder of the spins are left out. They add to the resistivity and mix the two spins' currents, the more so the nearer the ordering temperature is, which isn't calculated here.", "These numbers are for spins that are held in order, which can itself make directions differ. If the real crystal orders only below 300 K, or not at all, then at 300 K its current isn't polarised, and any disordered moments may scatter more than the phonons do.", "It's in PBEsol since we don't run r²SCAN's linear response on magnets.", "The remaining notes are on the crystal's structure and ground state.", "r²SCAN puts the magnetic metals Cr, Fe and Co too low in energy beside many of their compounds, so one that has been made can seem unstable, most of all where that element is among its competing phases.", "r²SCAN can give a metal moments that are too large, or that the real one lacks, and can choose the wrong order."], "caution": "Some of these results are doubtful; see the notes after them.", "structure": {"cell": {"a": 4.981, "c": 18.209}, "sites": [["V", "3a", 0, 0, 0], ["V", "6c", 0, 0, 0.2159], ["Co", "18h", 0.1628, 0.8372, 0.5559], ["Ni", "9e", 0.5, 0, 0]], "relaxed_in": "r²SCAN", "starting_structure": "a calculated one from the Materials Project"}, "values": {"resistivity_300K_microohm_cm": null}, "ground_state": {"method": "r²SCAN", "program": "dft", "energy_above_hull_meV_per_atom": 14, "magnetic_order": "ferrimagnetic"}, "notes_on_the_results": {"notes": ["No value is given. PBEsol loses or turns 68% of its moments, so the response would be of another state than the ground state's. Either state may be the real one.", "Its moments change by 36% with the smearing and k-points of the linear response, so they are too fragile for it. The run's numbers follow all the same. They may be far off.", "The DFT code relaxed the crystal again in PBEsol, starting from the ground state's magnetic order, where its volume is 2.9% smaller. The moments within its atoms' spheres are 66% below the ground state's, and its net moment is 0.64 μB per formula unit, against the ground state's 1.14. Linear response gave its harmonic phonons and their coupling to each spin's electrons, on a mesh that stands for a supercell 13 Å wide.", "With the spins held as they came out, the Boltzmann equation gives a perfect crystal 28.7 μΩ cm from phonons at 300 K, as the inverse of its mean conductivity. It is 28.2 in the plane of a and b, and 29.8 along c. The mean free path, weighted by the current, is 5.77 nm.", "Carriers, in PBEsol: those of the majority spin have a plasma energy of 1.99 eV and 0.44 states per eV per atom, with λ = 0.20 and λ_tr = 0.22. Those of the minority have a plasma energy of 2.25 eV and 0.48 states per eV per atom, with λ = 0.30 and λ_tr = 0.31. λ_tr counts each collision by how much it turns the current.", "By Ziman's formula, each spin's conductivity goes as its plasma energy squared over λ_tr. If only phonons scatter, and no collision flips a spin, the current's spin polarisation is then +4%.", "By Drude's formula, the resistivity is scaled from the plasma energies on the Fermi surface's mesh to the converged ones. On half as many points along each axis of that mesh, it differs by up to 3%. For a spin that carries much of the current, the density of states on the mesh for the Fermi surface is 9% above the converged one, so λ is probably about as much too high. The phonons' own mesh wasn't refined. At q = (0, 0, 1.5) and q = (0.5, 0, 0.5) in the reciprocal axes of the cell that is given, where a distortion would double the primitive cell, the phonons are merely interpolated, so an instability there could be missed."], "on_the_method": {"known_error": "It leaves out magnons and disorder of the spins, and in our tests it gave 0.24 to 0.79 times the measured resistivities of seven magnets that are ordered at 300 K, and Fe's current a polarisation of 21%, against 77% measured in a film (arXiv:2412.20531). Those runs had passed the checks that this one failed."}}, "run_times": {"this_property": ["PBEsol single point, 2 runs (12 atoms, spin-polarised): 11 s (108 k-points) and 36 s (700 k-points) on 4 vCPUs (AMD EPYC).", "PBEsol relaxation (12 atoms, 320 k-points, spin-polarised, 6 steps): 19 s on 16 vCPUs (AMD EPYC).", "PBEsol DFPT electron–phonon coupling with its ground state and Boltzmann resistivity (12 atoms, 432 k-points, 16-point q-mesh, 8,192-point fine k- and q-mesh, spin-polarised): 3.9 h on 60 vCPUs (Intel Xeon).", "Together these used 237 vCPU-hours."]}}